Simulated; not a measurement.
{"formula": "La3Au2In9", "space_group": "Immm", "property": "optical response and colour of a metal", "method": {"name": "r²SCAN", "program": "dft", "known_error": "In our tests on 21 metals, its reflectance near 633 nm missed the measured one by 4 percentage points in the median, but by 19 to 28 in copper, TiN and AuAl₂, and in an earlier test by 38 in VN."}, "notes": ["The spectrum is that of independent particles, without local fields or spin–orbit coupling. The free electrons' damping isn't calculated, but taken as 0.1 eV. The transitions between bands are smeared by 0.1 eV, and their lifetimes, which would smooth peaks and dips, are left out.", "A reflectance is a flat surface's at normal incidence, and the colour is that of its mirror reflection in daylight. They and ε are means over polarisations. The film is free-standing and has that mean ε, and the sunlight is AM1.5G. The sphere is far smaller than the wavelength, and a value for a range is a mean over photon energy.", "r²SCAN misplaces the f levels of La, so the transitions from or to them are unreliable.", "The lowest plasmon is taken as the first energy at which ε₁ rises through zero with an ε₂ under 2, or under 5 if that zero is sharp. The strongest peak of energy loss can lie far higher. Over 8 eV ε₁ often grazes zero, so the plasmon can be many eV wide, and another zero could have counted. Its energy hasn't been tested against measurement."], "values": {"unscreened_plasma_energy_of_free_electrons_eV": 3.51, "least_unscreened_plasma_energy_over_polarisations_eV": 2.9, "polarisation_of_plasmon_and_onset": "along b", "lowest_plasmon_eV": 11.57, "interband_onset_eV": null, "reflectance_percent": {"450 nm": 59, "550 nm": 60, "633 nm": 61, "650 nm": 61}, "permittivity_at_633_nm": {"ε1": -4.4, "ε2": 26}, "interband_ε2": {"0.5 eV": 66, "0.75 eV": 43, "1 eV": 39, "1.25 eV": 34, "1.5 eV": 36, "2 eV": 25, "3 eV": 16, "5 eV": 6.1}, "plasmonic_quality_−ε1/ε2_at_633_nm": 0.17, "colour_CIELAB": {"L*": 82, "a*": 1, "b*": 1, "C*": 1}, "sunlight_absorbed_by_an_opaque_piece_percent": 38, "daylight_through_a_10_nm_film_percent": 19, "width_of_hyperbolic_range_eV": 0.0, "absorption_of_a_small_sphere_in_water_um2_per_um3": {"400 to 700 nm": 13, "700 to 1350 nm": 4.0}, "mean_interband_ε2_from_800_to_2500_nm": 41}, "structure": {"cell": {"a": 4.701, "b": 11.326, "c": 13.471}, "sites": [["La", "2a", 0, 0, 0], ["La", "4i", 0, 0, 0.3225], ["Au", "4h", 0, 0.2032, 0.5], ["In", "2d", 0.5, 0, 0.5], ["In", "8l", 0, 0.2774, 0.1322], ["In", "8l", 0, 0.3738, 0.3405]], "relaxed_in": "r²SCAN", "starting_structure": "a guess, made by putting other elements into a known structure and scaling its cell"}, "ground_state": {"method": "r²SCAN", "program": "dft", "energy_above_hull_meV_per_atom": 35, "magnetic_order": "none"}, "notes_on_the_results": {"notes": ["The free electrons' plasma energy is 3.51 eV (3.7 along a, 3.8 along b and 2.9 along c). The plasmon is given for light polarised along b, where the crystal conducts best. With the transitions between bands, the lowest plasmon lies at 11.57 eV, where that polarisation's ε₁ rises through zero and ε₂, with the free electrons' part, is 0.51.", "For light polarised along b, the ε₂ of the transitions between bands is already over 1 at 0.3 eV, the lowest energy that is looked at, so no onset is given. A clear window, in which it stays under 1 just above the plasmon, is looked for only where the plasmon lies under 5 eV.", "At 633 nm, by axis, ε is 0.66 + 29i along a, −5.6 + 18i along b and −8.3 + 31i along c. Depending on the polarisation, it reflects 59% along a, 59% along b and 65% along c, a contrast of 6 points.", "The absorption of a small sphere of it in water has no strong, clear peak between 0.5 and 5 eV, but rises to 84 μm² per μm³ by 5 eV. The sphere's plasmon needs ε₁ near −3.5 and a small ε₂.", "From 0.43 eV to 2.12 eV, ε₁ is negative for one polarisation and positive for another. But to count as hyperbolic it has to be larger in size than ε₂ in both, and no such range is 0.05 eV wide. Within that stretch it comes nearest at 0.92 eV, where ε is −0.13 + 29i along a, −18 + 50i along b and 18 + 44i along c."]}, "run_times": {"this_property": ["r²SCAN single point with independent-particle optics (14 atoms, 160 k-points, 80-point k-mesh for the optics, 230 bands, k·p interpolation between the k-points): 6.4 min on 4 vCPUs (Intel Xeon)."]}}